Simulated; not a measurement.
{"formula": "Cm3AsSe2", "space_group": "Immm", "property": "relaxed structure and formation energy", "method": {"name": "r²SCAN+rVV10", "program": "dft", "known_error": "On compounds of Pa to Cm in our tests, with or without rVV10, it missed over 50 measured formation enthalpies by 0.07 to 0.08 eV per atom and 147 volumes by 2.2% on average."}, "notes": ["DFT took every step of the relaxation. No distortion of lower symmetry was looked for, except any that an order of spins or orbitals brings, so the crystal may be unstable against one.", "The values with spin–orbit coupling rest on a further run, with no atom moved and the spins started along c. All the others leave it out. With Pa to Cm we haven't tested the coupling's effect on the formation energy against measurement, and it can differ much between functionals and between programs.", "The hull is built from a list of measured and predicted phases of these elements, in the same method. Most of those were relaxed by a learned potential and then loosely by DFT, which in a few left the potential's cell as it was.", "In our tests the cohesive energies of Th to Cm missed by up to 1 eV per atom.", "The density takes Cm's mass number as 247.", "The states at the Fermi level are averaged over about 0.1 eV.", "A label such as Cm1 counts that element's sites, in the structure's order.", "Our list of phases has no other structure of this formula, so none was compared.", "Nearly all the compounds of Cm from which the hull is built are copies of like elements' compounds, so a missing competing phase is likelier than usual.", "Curium has no stable isotope, so this crystal is radioactive."], "caution": "Some of these results are doubtful; see the notes after them.", "values": {"formation_energy_eV_per_atom": -1.874, "energy_above_hull_meV_per_atom": 0, "cohesive_energy_eV_per_atom": 5.35, "band_gap_eV": 0.0, "states_at_fermi_level_per_eV_per_atom": 0.47, "unenhanced_sommerfeld_coefficient_mJ_per_K2_per_mol_of_atoms": 1.12, "density_g_per_cm3": 10.7, "volume_Å3_per_atom": 25.2, "magnetic_order": "antiferromagnetic", "kind_of_order_is_decided_in_this_method": true, "net_moment_μB_per_formula_unit": 0.0, "formation_energy_with_spin_orbit_eV_per_atom": -1.844, "band_gap_with_spin_orbit_eV": 0.0, "states_at_fermi_level_with_spin_orbit_per_eV_per_atom": 0.48, "dimensions_of_bonding": 3, "is_polar": false, "nearest_neighbours_Å": {"Cm–As": 2.89, "Cm–Se": 2.93}, "neighbours": {"Cm1": "2 As at 2.93 Å and 4 Se at 2.94 Å [CmAs₂Se₄ octahedron]", "Cm2": "2 As at 2.89 Å and 4 Se (2 at 2.93 and 2 at 2.97 Å) [CmAs₂Se₄ octahedron]", "As": "6 Cm (4 at 2.89 and 2 at 2.93 Å)", "Se": "6 Cm (2 at 2.93, 2 at 2.94 and 2 at 2.97 Å)"}, "lowest_mixture_of_other_formulas": [{"formula": "Cm4AsSe3", "space_group": "I4/mmm", "share_of_atoms": 0.667, "formation_energy_eV_per_atom": -1.889, "structure_is_by_analogy": true}, {"formula": "Cm2AsSe", "space_group": "I4_1/amd", "share_of_atoms": 0.333, "formation_energy_eV_per_atom": -1.831, "structure_is_by_analogy": true}], "energy_above_that_mixture_meV_per_atom": -4}, "structure": {"cell": {"a": 4.155, "b": 5.858, "c": 12.426}, "sites": [["Cm", "2a", 0, 0, 0], ["Cm", "4i", 0, 0, 0.3388], ["As", "2d", 0.5, 0, 0.5], ["Se", "4j", 0.5, 0, 0.1678]], "relaxed_in": "r²SCAN+rVV10", "before_relaxation": {"source": "a guess, made by putting other elements into another crystal's structure, with its cell estimated from like compounds, by learned potentials and a fit to DFT's volumes", "space_group": "Immm", "cell": {"a": 4.152, "b": 5.873, "c": 12.563}, "sites": [["Cm", "2a", 0, 0, 0], ["Cm", "4i", 0, 0, 0.3402], ["As", "2d", 0.5, 0, 0.5], ["Se", "4j", 0.5, 0, 0.1681]]}}, "notes_on_the_results": {"notes": ["Through its 2 As and 4 Se, each Cm shares edges with 12 Cm, and corners with 6 Cm (Cm–As/Se–Cm 177 to 180°).", "The formation energy is relative to antiferromagnetic distorted double hcp Cm, grey As and trigonal Se.", "The relaxed crystal is itself among the listed phases, one built by analogy with a form of Sm₃AsSe₂.", "In its magnetic order, a distortion strains the crystal by up to 0.3%, which is averaged out in the structure that is given.", "r²SCAN+rVV10 can choose the wrong magnetic order in a metal."]}, "run_times": {"relaxation_and_ground_state": ["r²SCAN+rVV10 single point, 7 runs (6 atoms, spin-polarised): from 40 s to 69 s (both of those: 192 k-points, light settings) on 4 vCPUs (Intel Xeon), summing to 6.1 min.", "r²SCAN+rVV10 single point, 11 runs (spin-polarised): from 22 s (12 atoms, 120 k-points, light settings) to 70 s (12 atoms, 288 k-points) on 16 vCPUs (Intel Xeon), summing to 7.0 min.", "r²SCAN+rVV10 relaxation, 2 runs (spin-polarised): 76 s (6 atoms, 243 k-points, 5 steps) and 2.2 min (12 atoms, 135 k-points, 4 steps) on 16 vCPUs (Intel Xeon).", "r²SCAN+rVV10 single point with band energies (12 atoms, 288 k-points, bands at 241 k-points, spin-polarised): 3.0 min on 16 vCPUs (Intel Xeon).", "r²SCAN+rVV10 single point with density of states (12 atoms, 4×4×4 k-mesh, 8×8×8 k-mesh for the density of states, spin-polarised): 63 s on 16 vCPUs (Intel Xeon).", "r²SCAN+rVV10+SOC single point with density of states (12 atoms, 4×4×4 k-mesh, 8×8×8 k-mesh for the density of states): 18 min on 16 vCPUs (Intel Xeon).", "Together these used 9.0 vCPU-hours."]}}